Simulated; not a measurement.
{"formula": "RhPtIn4", "space_group": "P4/mmm", "property": "surface energy and work function", "of": {"face": "(1 0 0)", "terminations": ["RhIn2, with PtIn2 at 2.24 Å beneath it as cut", "PtIn2, with RhIn2 at 2.24 Å beneath it as cut"]}, "method": {"name": "r²SCAN on a slab", "program": "dft", "known_error": "In our r²SCAN tests, work functions were 0.2 eV too low on average and up to 0.7 (37 faces of 16 crystals), and five elements' mean surface energies within 21% of measurement; compounds' are untested."}, "notes": ["The surface stress is rough: in our test on one face of a metal, it went from 0.8 to 1.9 N/m with the mesh and the thickness.", "The cut breaks 13.9 In–In (3.17 Å), 7.0 Pt–In (2.77 Å) and 7.0 Rh–In (2.74 Å) bonds per nm², for the two new faces together.", "The slab's two sides differ, so its energy and stress are their means, and any pair of numbers is in the order of the terminations.", "The slab is bare and stoichiometric. A learned potential (PET-OMat) chose its cut and starting positions, from which r²SCAN relaxed it, with its middle held. A reconstruction may have been missed, and no other thickness was tried.", "The values leave out spin–orbit coupling."], "structure": {"cell": {"a": 4.483, "c": 6.41}, "sites": [["Rh", "1a", 0, 0, 0], ["Pt", "1d", 0.5, 0.5, 0.5], ["In", "4i", 0, 0.5, 0.2449]], "relaxed_in": "r²SCAN", "starting_structure": "a calculated one from the Alexandria database", "slab": {"atoms": 18, "thickness_A": 13.4, "surface_cell": {"a": 4.48, "b": 6.41, "gamma": 90.0}}}, "values": {"mean_surface_energy_J_per_m2": 1.0, "work_function_eV": [4.4, 4.36], "mean_tensile_surface_stress_averaged_over_directions_N_per_m": 1.0, "outer_atoms_move_out_from_slab_middle_A": [{"Rh": -0.07, "In": 0.04}, {"Pt": -0.11, "In": 0.0}]}, "ground_state": {"method": "r²SCAN", "program": "dft", "energy_above_hull_meV_per_atom": 22, "magnetic_order": "none"}, "notes_on_the_results": {"notes": ["Another cut of this face gives 1.04 J/m²."]}, "run_times": {"this_property": ["The learned potential PET-OMat, first guess at the structure, which DFT may not use (6 atoms): 9 s on 4 vCPUs (AMD EPYC).", "The learned potential PET-OMat, screening and relaxations of candidate slabs, 3 runs (at most 112 atoms): from 27 s (1 face) to 3.6 min (13 faces) on 16 vCPUs (AMD EPYC), summing to 5.1 min.", "r²SCAN relaxation in a fixed cell, 5 runs (cell with vacuum): from 17 s (12 atoms, 81 k-points, 4 steps) to 49 s (24 atoms, 45 k-points, 4 steps) on 16 vCPUs, summing to 2.8 min.", "r²SCAN single point, 6 runs: from 20 s (12 atoms, 891 k-points) to 90 s (36 atoms, 65 k-points, cell with vacuum) on 16 vCPUs (Intel Xeon), summing to 4.6 min.", "r²SCAN single point, 4 runs: from 23 s (6 atoms, 1,859 k-points) to 50 s (6 atoms, 1,638 k-points) on 4 vCPUs (AMD EPYC), summing to 2.4 min.", "Together these used 3.5 vCPU-hours.", "These runs were for 5 cuts of its faces together."]}}